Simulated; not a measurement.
{"formula": "SrIr3", "space_group": "R-3m", "property": "plasma frequency and Fermi velocity", "method": {"name": "r²SCAN", "program": "The DFT code and BoltzTraP2 26.3.1", "known_error": "In our tests on 28 metals, its plasma frequencies missed the measured ones by 13% in the median and were mostly too high, most of all in the magnets Fe and FeSn, at 1.7 and 2.6 times the measured."}, "notes": ["BoltzTraP2 interpolated the bands from 290 irreducible k-points. The sums over the Fermi surface are at 300 K, without spin–orbit coupling. The plasma frequency is Drude's, unscreened. All electrons are taken to have one mean free path λ, which isn't calculated. Correlations that make electrons heavier are left out."], "values": {"plasma_frequency_eV": 2.89, "rms_fermi_velocity_1e5_m_per_s": 2.42, "resistivity_times_mean_free_path_1e-16_ohm_m2": 16.2, "lowest_plasma_frequency_eV": 2.59, "highest_plasma_frequency_eV": 3.03, "resistivity_times_mean_free_path_along_best_axis_1e-16_ohm_m2": 15.3, "resistivity_times_mean_free_path_along_worst_axis_1e-16_ohm_m2": 18.1}, "structure": {"cell": {"a": 5.436, "c": 26.174}, "sites": [["Sr", "3a", 0, 0, 0], ["Sr", "6c", 0, 0, 0.1412], ["Ir", "3b", 0, 0, 0.5], ["Ir", "6c", 0, 0, 0.3298], ["Ir", "18h", 0.1613, 0.8387, 0.4126]], "relaxed_in": "r²SCAN", "starting_structure": "a calculated one from the Alexandria database"}, "ground_state": {"method": "r²SCAN", "program": "dft", "energy_above_hull_meV_per_atom": 86, "magnetic_order": "none"}, "notes_on_the_results": {"notes": ["The plasma frequency is 3.03 eV in the ab plane and 2.59 along c, with a root mean square of 2.89. On their own k-mesh, these sums have 1.02 states per eV and atom at the Fermi level.", "The resistivity times λ is 15.3 × 10⁻¹⁶ Ω m² in the ab plane and 18.1 along c, with a harmonic mean of 16.2."]}, "run_times": {"this_property": ["r²SCAN single point with band energies (12 atoms, 196 k-points, bands at 48 k-points): 25 s on 4 vCPUs (Intel Xeon).", "r²SCAN single point with band energies, 4 runs (12 atoms, 196 k-points): from 12 s (bands at 290 k-points) to 27 s (bands at 320 k-points) on 16 vCPUs, summing to 74 s.", "BoltzTraP2, band interpolation and Boltzmann transport, 3 runs (12 atoms, 11 bands): from 5 s (48 irreducible k-points) to 6 s (290 irreducible k-points) on 4 vCPUs (AMD EPYC), summing to 16 s.", "Together these used 22 vCPU-minutes."]}}